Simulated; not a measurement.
{"series": "Fe adatoms on faces of Rh", "what_changes": "the face", "about": "These values are gathered from the members' own records, and the series may have further members that aren't given here. A pair of members is compared in the methods that have both. The methods disagree on it if two put it in opposite orders, each by more than any stated margin, and it's otherwise too close to tell if one is within that margin. Signs are counted likewise. A percentage is null where the mean size is within the margin. Agreement between methods doesn't show that they're right.", "quantities": [{"quantity": "barrier for hopping, in the easiest direction, in eV", "methods_and_checks": ["Plane-wave PAW in the DFT code. Sites and paths were searched on a learned potential that was corrected to each member's first method, and were converged in every semilocal one, while any hybrid's values are single points. A barrier for hopping is the highest saddle on the lowest route that was found from the adatom's lowest site to a copy of it, less that site's energy. On flat faces, mostly of metals, r²SCAN+rVV10's barriers have a median error of 26% against 87 measurements, which misses our mark of 20%."], "members": [{"member": "Rh(100)", "note": "Its own record lists a doubt.", "r²SCAN+rVV10": 0.933, "PBEsol": 0.909, "RPBE": 0.8}, {"member": "Rh(110)", "note": "Its own record lists a doubt.", "PBEsol": 0.452, "r²SCAN+rVV10": 0.45, "RPBE": 0.409}, {"member": "Rh(111)", "note": "Its own record lists a doubt.", "PBEsol": 0.207, "r²SCAN+rVV10": 0.194, "RPBE": 0.176}], "agreement": {"margin": 0.02, "all methods": {"on_each_member's_sign": {"agree": 3, "disagree": 0}, "on_each_pair's_order": {"agree": 3, "disagree": 0}}, "PBEsol against r²SCAN+rVV10": {"on_each_member's_sign": {"agree": 3, "disagree": 0}, "on_each_pair's_order": {"agree": 3, "disagree": 0}, "mean_difference": -0.003, "mean_absolute_difference_as_percent_of_the_mean_size": 2.5, "mean_absolute_difference_in_changes_between_members_as_percent_of_their_mean_size": 5.0}, "RPBE against r²SCAN+rVV10": {"on_each_member's_sign": {"agree": 3, "disagree": 0}, "on_each_pair's_order": {"agree": 3, "disagree": 0}, "mean_difference": -0.064, "mean_absolute_difference_as_percent_of_the_mean_size": 12.2, "mean_absolute_difference_in_changes_between_members_as_percent_of_their_mean_size": 15.6}}}, {"quantity": "barrier for exchange with a surface atom, in eV", "methods_and_checks": ["Plane-wave PAW in the DFT code. Sites and paths were searched on a learned potential that was corrected to each member's first method, and were converged in every semilocal one, while any hybrid's values are single points. In an exchange the adatom takes a surface atom's place, and that atom becomes the adatom. On flat faces, mostly of metals, r²SCAN+rVV10's barriers have a median error of 26% against 87 measurements, which misses our mark of 20%."], "members": [{"member": "Rh(100)", "note": "Its own record lists a doubt.", "r²SCAN+rVV10": 1.357, "PBEsol": 1.363, "RPBE": 1.159}, {"member": "Rh(110)", "note": "Its own record lists a doubt.", "PBEsol": 0.81, "r²SCAN+rVV10": 0.663, "RPBE": 0.678}], "agreement": {"margin": 0.02, "all methods": {"on_each_member's_sign": {"agree": 2, "disagree": 0}, "on_each_pair's_order": {"agree": 1, "disagree": 0}}, "PBEsol against r²SCAN+rVV10": {"on_each_member's_sign": {"agree": 2, "disagree": 0}, "on_each_pair's_order": {"agree": 1, "disagree": 0}, "mean_difference": 0.0765, "mean_absolute_difference_as_percent_of_the_mean_size": 7.6, "mean_absolute_difference_in_changes_between_members_as_percent_of_their_mean_size": 20.3}, "RPBE against r²SCAN+rVV10": {"on_each_member's_sign": {"agree": 2, "disagree": 0}, "on_each_pair's_order": {"agree": 1, "disagree": 0}, "mean_difference": -0.0915, "mean_absolute_difference_as_percent_of_the_mean_size": 10.5, "mean_absolute_difference_in_changes_between_members_as_percent_of_their_mean_size": 30.7}}}, {"quantity": "adsorption energy, in eV", "methods_and_checks": ["Plane-wave PAW in the DFT code. Sites and paths were searched on a learned potential that was corrected to each member's first method, and were converged in every semilocal one, while any hybrid's values are single points. An adsorption energy is from the clean slab and the free atom, and is negative where the atom binds. Against 26 measured adsorption energies of metal atoms, nearly all on metals, r²SCAN+rVV10's median error is 26% (0.53 eV; always guessing the measured median gives 15%), and it binds too strongly in 21. That misses our mark of 10%."], "members": [{"member": "Rh(100)", "note": "Its own record lists a doubt.", "r²SCAN+rVV10": -4.922, "PBEsol": -5.314, "RPBE": -4.118}, {"member": "Rh(110)", "note": "Its own record lists a doubt.", "PBEsol": -5.437, "r²SCAN+rVV10": -4.951, "RPBE": -4.199}, {"member": "Rh(111)", "note": "Its own record lists a doubt.", "PBEsol": -4.691, "r²SCAN+rVV10": -4.272, "RPBE": -3.566}], "agreement": {"margin": 0.02, "all methods": {"on_each_member's_sign": {"agree": 3, "disagree": 0}, "on_each_pair's_order": {"agree": 3, "disagree": 0}}, "PBEsol against r²SCAN+rVV10": {"on_each_member's_sign": {"agree": 3, "disagree": 0}, "on_each_pair's_order": {"agree": 3, "disagree": 0}, "mean_difference": -0.432, "mean_absolute_difference_as_percent_of_the_mean_size": 9.2, "mean_absolute_difference_in_changes_between_members_as_percent_of_their_mean_size": 13.8}, "RPBE against r²SCAN+rVV10": {"on_each_member's_sign": {"agree": 3, "disagree": 0}, "on_each_pair's_order": {"agree": 3, "disagree": 0}, "mean_difference": 0.754, "mean_absolute_difference_as_percent_of_the_mean_size": 16.0, "mean_absolute_difference_in_changes_between_members_as_percent_of_their_mean_size": 14.4}}}]}